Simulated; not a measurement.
{"series": "Knocking F, kicked with any ligands of its own, off Si(111), with one H on each top Si atom, along the normal, after a modification (H replaced by F)", "what_changes": "the coverage, and with it the site", "about": "These values are gathered from the members' own records, and the series may have further members that aren't given here. A pair of members is compared in the methods that have both. The methods disagree on it if two put it in opposite orders, each by more than any stated margin, and it's otherwise too close to tell if one is within that margin. Signs are counted likewise. A percentage is null where the mean size is within the margin. Agreement between methods doesn't show that they're right.", "quantities": [{"quantity": "the least kick that takes it off, in eV", "methods_and_checks": ["Molecular dynamics in r²SCAN in VASP, on few k-points, with each threshold found to within 3%. Where surfaces are compared, each has one site, chosen for its few bonds to the host, and beside a foreign atom if any is. It needn't be the easiest site. A group's atoms all get the same velocity, and the threshold for a recoil of just one of them could be quite different. A sample was searched again in other functionals. Three thresholds in r²SCAN were checked against electron-beam damage. A threshold's largest part is the energy to free an atom, which was checked by 24 elements' cohesive energies, without zero-point or spin–orbit terms. In r²SCAN those are a mean of 0.36 eV (6%) off, and the differences between elements 0.51 eV (25%), of which 94% have the right sign. The three thresholds meet the marks that were set beforehand, but those differences miss theirs, of 20%, so a comparison between elemental solids is rough."], "members": [{"member": "1 in the cell, or 0.9 per nm²: F from atom 70, with 1 bond to Si", "r²SCAN": 6.5}, {"member": "3 in the cell, or 2.6 per nm²: F from atom 41, with 1 bond to Si", "r²SCAN": 6.53}, {"member": "6 in the cell, or 5.2 per nm²: F from atom 63, with 1 bond to Si", "r²SCAN": 6.59}, {"member": "9 in the cell, or 7.8 per nm²: F from atom 39, with 1 bond to Si", "r²SCAN": 6.67}]}, {"quantity": "the frozen removal energy, in eV", "methods_and_checks": ["In VASP, on few k-points. The energy to take the kicked atoms far away with every atom frozen, theirs and the slab's, as single points on the r²SCAN structure. The slab and the free atoms are each neutral, and each the lowest that a few starting spins led to. The other methods start from r²SCAN's electronic states, and only rVV10 has long-range dispersion. Nothing relaxes, so it's more than a desorption energy. It can't be measured."], "members": [{"member": "1 in the cell, or 0.9 per nm²: F from atom 70, with 1 bond to Si", "r²SCAN": 5.82, "r²SCAN+rVV10": 5.86, "PBEsol": 6.18, "RPBE": 5.6, "HSE06": 5.71}, {"member": "3 in the cell, or 2.6 per nm²: F from atom 41, with 1 bond to Si", "r²SCAN": 5.81, "r²SCAN+rVV10": 5.85, "PBEsol": 6.17, "RPBE": 5.58, "HSE06": 5.69}, {"member": "6 in the cell, or 5.2 per nm²: F from atom 63, with 1 bond to Si", "r²SCAN": 5.76, "r²SCAN+rVV10": 5.81, "PBEsol": 6.14, "RPBE": 5.54, "HSE06": 5.65}, {"member": "9 in the cell, or 7.8 per nm²: F from atom 39, with 1 bond to Si", "r²SCAN": 5.72, "r²SCAN+rVV10": 5.77, "PBEsol": 6.1, "RPBE": 5.5, "HSE06": 5.61}], "agreement": {"margin": 0.1, "all methods": {"on_each_member's_sign": {"agree": 4, "disagree": 0}, "on_each_pair's_order": {"agree": 0, "disagree": 0, "too_close_to_tell": 6}}, "r²SCAN+rVV10 against r²SCAN": {"on_each_member's_sign": {"agree": 4, "disagree": 0}, "on_each_pair's_order": {"agree": 0, "disagree": 0, "too_close_to_tell": 6}, "mean_difference": 0.045, "mean_absolute_difference_as_percent_of_the_mean_size": 0.8, "mean_absolute_difference_in_changes_between_members_as_percent_of_their_mean_size": null}, "PBEsol against r²SCAN": {"on_each_member's_sign": {"agree": 4, "disagree": 0}, "on_each_pair's_order": {"agree": 0, "disagree": 0, "too_close_to_tell": 6}, "mean_difference": 0.37, "mean_absolute_difference_as_percent_of_the_mean_size": 6.4, "mean_absolute_difference_in_changes_between_members_as_percent_of_their_mean_size": null}, "RPBE against r²SCAN": {"on_each_member's_sign": {"agree": 4, "disagree": 0}, "on_each_pair's_order": {"agree": 0, "disagree": 0, "too_close_to_tell": 6}, "mean_difference": -0.222, "mean_absolute_difference_as_percent_of_the_mean_size": 3.9, "mean_absolute_difference_in_changes_between_members_as_percent_of_their_mean_size": null}, "HSE06 against r²SCAN": {"on_each_member's_sign": {"agree": 4, "disagree": 0}, "on_each_pair's_order": {"agree": 0, "disagree": 0, "too_close_to_tell": 6}, "mean_difference": -0.112, "mean_absolute_difference_as_percent_of_the_mean_size": 1.9, "mean_absolute_difference_in_changes_between_members_as_percent_of_their_mean_size": null}}}]}